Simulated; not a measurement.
{"series": "On amorphous SiO₂ with 4.1 F per nm², BL₃ hands one L to one Si atom, and leaves with one of the surface's halogen atoms", "what_changes": "the ligand L", "about": "These values are gathered from the members' own records, and the series may have further members that aren't given here. A pair of members is compared in the methods that have both. The methods disagree on it if two put it in opposite orders, each by more than any stated margin, and it's otherwise too close to tell if one is within that margin. Signs are counted likewise. A percentage is null where the mean size is within the margin. Agreement between methods doesn't show that they're right.", "quantities": [{"quantity": "the barrier from the lowest earlier minimum on the surface to the saddle, in eV", "methods_and_checks": ["A model of a step in thermal atomic layer etching. Materials and reagents are varied systematically, so this pair needn't be a known or workable etch. A star marks what is bound to the surface. Each gas is the one written molecule, though some would condense or form dimers, as those of Al and Ga do strongly. Plane-wave PAW DFT on slabs in the DFT code, with no zero-point terms. A learned potential proposed the structures, r²SCAN+rVV10 converged them, and any other method is a single point on those. This sort missed our check against the temperatures at which chlorosilanes begin to exchange Cl for F on fluoride powders, which tests only an order. Over 14 cases, the path's highest point over the free reagent in r²SCAN+rVV10 put 16 of 22 like pairs (73%) in the measured order, where the mark was 75% and chance gives 50%. No other reagent or sort of surface was tested. Si(CH₃)₄, which doesn't react, lay above SiCl₄ on 5 of the 5 fluorides that have both values, where the mark was 5 of 6. No single step's measured barrier was found. RPBE has no dispersion term, so can put a state that dispersion binds, as it does a large adsorbed molecule, far too high. The methods' agreement is therefore also counted without it. A value “on a cluster” is a hybrid's on the slab, corrected to the named method on a cluster that is cut from it, and so isn't independent of that hybrid's. A search with twice the effort and another seed led DFT to a highest saddle or a product over 0.1 eV lower in 8 of 28 repeated cases (by up to 1.19 eV), and to another sort of outcome in 3. On bare oxides alone, it found a lower one in 4 of 7. "], "members": [{"member": "Br", "note": "F* + BBr₃ → Br* + BFBr₂. B goes to a terminal F of the same Si atom. It's on the prepared surface, which can rebuild to a lower form. Its own record lists a doubt.", "r²SCAN+rVV10": 1.58, "CCSD(T) on a cluster": 1.76, "HSE06-D3(BJ)": 1.64, "rev-vdW-DF2": 1.53, "RPBE": 1.43, "ωB97M-V": 1.59}, {"member": "CH₃", "note": "F* + B(CH₃)₃ → CH₃* + BF(CH₃)₂. B goes to a terminal F of the same Si atom. It's on the prepared surface, which can rebuild to a lower form. Its own record lists a doubt.", "r²SCAN+rVV10": 1.99, "CCSD(T) on a cluster": 2.19, "HSE06-D3(BJ)": 2.04, "rev-vdW-DF2": 1.93, "RPBE": 1.78, "ωB97M-V": 2.04}, {"member": "Cl", "note": "F* + BCl₃ → Cl* + BFCl₂. B goes to a terminal F of the same Si atom. It's on the prepared surface, which can rebuild to a lower form. Its own record lists a doubt.", "r²SCAN+rVV10": 1.59, "CCSD(T) on a cluster": 1.77, "HSE06-D3(BJ)": 1.64, "rev-vdW-DF2": 1.54, "RPBE": 1.37, "ωB97M-V": 1.61}], "agreement": {"margin": 0.03, "all methods but CCSD(T) on a cluster and RPBE": {"on_each_member's_sign": {"agree": 3, "disagree": 0}, "on_each_pair's_order": {"agree": 2, "disagree": 0, "too_close_to_tell": 1}}, "all methods": {"on_each_member's_sign": {"agree": 3, "disagree": 0}, "on_each_pair's_order": {"agree": 2, "disagree": 0, "too_close_to_tell": 1}}, "HSE06-D3(BJ) against r²SCAN+rVV10": {"on_each_member's_sign": {"agree": 3, "disagree": 0}, "on_each_pair's_order": {"agree": 2, "disagree": 0, "too_close_to_tell": 1}, "mean_difference": 0.0533, "mean_absolute_difference_as_percent_of_the_mean_size": 3.1, "mean_absolute_difference_in_changes_between_members_as_percent_of_their_mean_size": 2.4}, "rev-vdW-DF2 against r²SCAN+rVV10": {"on_each_member's_sign": {"agree": 3, "disagree": 0}, "on_each_pair's_order": {"agree": 2, "disagree": 0, "too_close_to_tell": 1}, "mean_difference": -0.0533, "mean_absolute_difference_as_percent_of_the_mean_size": 3.1, "mean_absolute_difference_in_changes_between_members_as_percent_of_their_mean_size": 2.4}, "ωB97M-V against r²SCAN+rVV10": {"on_each_member's_sign": {"agree": 3, "disagree": 0}, "on_each_pair's_order": {"agree": 2, "disagree": 0, "too_close_to_tell": 1}, "mean_difference": 0.0267, "mean_absolute_difference_as_percent_of_the_mean_size": 1.6, "mean_absolute_difference_in_changes_between_members_as_percent_of_their_mean_size": 9.8}, "CCSD(T) on a cluster against r²SCAN+rVV10": {"on_each_member's_sign": {"agree": 3, "disagree": 0}, "on_each_pair's_order": {"agree": 2, "disagree": 0, "too_close_to_tell": 1}, "mean_difference": 0.187, "mean_absolute_difference_as_percent_of_the_mean_size": 10.9, "mean_absolute_difference_in_changes_between_members_as_percent_of_their_mean_size": 4.9}, "RPBE against r²SCAN+rVV10": {"on_each_member's_sign": {"agree": 3, "disagree": 0}, "on_each_pair's_order": {"agree": 2, "disagree": 0, "too_close_to_tell": 1}, "mean_difference": -0.193, "mean_absolute_difference_as_percent_of_the_mean_size": 11.2, "mean_absolute_difference_in_changes_between_members_as_percent_of_their_mean_size": 17.1}}}, {"quantity": "the largest rise on the whole way from the reactants to the products, any desorption included, in eV", "methods_and_checks": ["A model of a step in thermal atomic layer etching. Materials and reagents are varied systematically, so this pair needn't be a known or workable etch. A star marks what is bound to the surface. Each gas is the one written molecule, though some would condense or form dimers, as those of Al and Ga do strongly. Plane-wave PAW DFT on slabs in the DFT code, with no zero-point terms. A learned potential proposed the structures, r²SCAN+rVV10 converged them, and any other method is a single point on those. This sort missed our check against the temperatures at which chlorosilanes begin to exchange Cl for F on fluoride powders, which tests only an order. Over 14 cases, the path's highest point over the free reagent in r²SCAN+rVV10 put 16 of 22 like pairs (73%) in the measured order, where the mark was 75% and chance gives 50%. No other reagent or sort of surface was tested. Si(CH₃)₄, which doesn't react, lay above SiCl₄ on 5 of the 5 fluorides that have both values, where the mark was 5 of 6. No single step's measured barrier was found. RPBE has no dispersion term, so can put a state that dispersion binds, as it does a large adsorbed molecule, far too high. The methods' agreement is therefore also counted without it. A value “on a cluster” is a hybrid's on the slab, corrected to the named method on a cluster that is cut from it, and so isn't independent of that hybrid's. A search with twice the effort and another seed led DFT to a highest saddle or a product over 0.1 eV lower in 8 of 28 repeated cases (by up to 1.19 eV), and to another sort of outcome in 3. On bare oxides alone, it found a lower one in 4 of 7. "], "members": [{"member": "Br", "note": "F* + BBr₃ → Br* + BFBr₂. B goes to a terminal F of the same Si atom. It's on the prepared surface, which can rebuild to a lower form. Its own record lists a doubt.", "r²SCAN+rVV10": 1.58, "CCSD(T) on a cluster": 1.76, "HSE06-D3(BJ)": 1.64, "rev-vdW-DF2": 1.53, "RPBE": 1.83, "ωB97M-V": 1.59}, {"member": "CH₃", "note": "F* + B(CH₃)₃ → CH₃* + BF(CH₃)₂. B goes to a terminal F of the same Si atom. It's on the prepared surface, which can rebuild to a lower form. Its own record lists a doubt.", "r²SCAN+rVV10": 1.99, "CCSD(T) on a cluster": 2.19, "HSE06-D3(BJ)": 2.04, "rev-vdW-DF2": 1.93, "RPBE": 2.23, "ωB97M-V": 2.04}, {"member": "Cl", "note": "F* + BCl₃ → Cl* + BFCl₂. B goes to a terminal F of the same Si atom. It's on the prepared surface, which can rebuild to a lower form. Its own record lists a doubt.", "r²SCAN+rVV10": 1.59, "CCSD(T) on a cluster": 1.77, "HSE06-D3(BJ)": 1.64, "rev-vdW-DF2": 1.54, "RPBE": 1.71, "ωB97M-V": 1.61}], "agreement": {"margin": 0.03, "all methods but CCSD(T) on a cluster and RPBE": {"on_each_member's_sign": {"agree": 3, "disagree": 0}, "on_each_pair's_order": {"agree": 2, "disagree": 0, "too_close_to_tell": 1}}, "all methods": {"on_each_member's_sign": {"agree": 3, "disagree": 0}, "on_each_pair's_order": {"agree": 2, "disagree": 0, "too_close_to_tell": 1}}, "HSE06-D3(BJ) against r²SCAN+rVV10": {"on_each_member's_sign": {"agree": 3, "disagree": 0}, "on_each_pair's_order": {"agree": 2, "disagree": 0, "too_close_to_tell": 1}, "mean_difference": 0.0533, "mean_absolute_difference_as_percent_of_the_mean_size": 3.1, "mean_absolute_difference_in_changes_between_members_as_percent_of_their_mean_size": 2.4}, "rev-vdW-DF2 against r²SCAN+rVV10": {"on_each_member's_sign": {"agree": 3, "disagree": 0}, "on_each_pair's_order": {"agree": 2, "disagree": 0, "too_close_to_tell": 1}, "mean_difference": -0.0533, "mean_absolute_difference_as_percent_of_the_mean_size": 3.1, "mean_absolute_difference_in_changes_between_members_as_percent_of_their_mean_size": 2.4}, "ωB97M-V against r²SCAN+rVV10": {"on_each_member's_sign": {"agree": 3, "disagree": 0}, "on_each_pair's_order": {"agree": 2, "disagree": 0, "too_close_to_tell": 1}, "mean_difference": 0.0267, "mean_absolute_difference_as_percent_of_the_mean_size": 1.6, "mean_absolute_difference_in_changes_between_members_as_percent_of_their_mean_size": 9.8}, "CCSD(T) on a cluster against r²SCAN+rVV10": {"on_each_member's_sign": {"agree": 3, "disagree": 0}, "on_each_pair's_order": {"agree": 2, "disagree": 0, "too_close_to_tell": 1}, "mean_difference": 0.187, "mean_absolute_difference_as_percent_of_the_mean_size": 10.9, "mean_absolute_difference_in_changes_between_members_as_percent_of_their_mean_size": 4.9}, "RPBE against r²SCAN+rVV10": {"on_each_member's_sign": {"agree": 3, "disagree": 0}, "on_each_pair's_order": {"agree": 2, "disagree": 0, "too_close_to_tell": 1}, "mean_difference": 0.203, "mean_absolute_difference_as_percent_of_the_mean_size": 11.8, "mean_absolute_difference_in_changes_between_members_as_percent_of_their_mean_size": 31.7}}}, {"quantity": "the saddle's energy from the gas, in eV", "methods_and_checks": ["A model of a step in thermal atomic layer etching. Materials and reagents are varied systematically, so this pair needn't be a known or workable etch. A star marks what is bound to the surface. Each gas is the one written molecule, though some would condense or form dimers, as those of Al and Ga do strongly. Plane-wave PAW DFT on slabs in the DFT code, with no zero-point terms. A learned potential proposed the structures, r²SCAN+rVV10 converged them, and any other method is a single point on those. This sort missed our check against the temperatures at which chlorosilanes begin to exchange Cl for F on fluoride powders, which tests only an order. Over 14 cases, the path's highest point over the free reagent in r²SCAN+rVV10 put 16 of 22 like pairs (73%) in the measured order, where the mark was 75% and chance gives 50%. No other reagent or sort of surface was tested. Si(CH₃)₄, which doesn't react, lay above SiCl₄ on 5 of the 5 fluorides that have both values, where the mark was 5 of 6. No single step's measured barrier was found. RPBE has no dispersion term, so can put a state that dispersion binds, as it does a large adsorbed molecule, far too high. The methods' agreement is therefore also counted without it. A value “on a cluster” is a hybrid's on the slab, corrected to the named method on a cluster that is cut from it, and so isn't independent of that hybrid's. A search with twice the effort and another seed led DFT to a highest saddle or a product over 0.1 eV lower in 8 of 28 repeated cases (by up to 1.19 eV), and to another sort of outcome in 3. On bare oxides alone, it found a lower one in 4 of 7. "], "members": [{"member": "Br", "note": "F* + BBr₃ → Br* + BFBr₂. B goes to a terminal F of the same Si atom. It's on the prepared surface, which can rebuild to a lower form. Its own record lists a doubt.", "r²SCAN+rVV10": 1.07, "CCSD(T) on a cluster": 1.22, "HSE06-D3(BJ)": 1.0, "rev-vdW-DF2": 1.1, "RPBE": 1.83, "ωB97M-V": 1.03}, {"member": "CH₃", "note": "F* + B(CH₃)₃ → CH₃* + BF(CH₃)₂. B goes to a terminal F of the same Si atom. It's on the prepared surface, which can rebuild to a lower form. Its own record lists a doubt.", "r²SCAN+rVV10": 1.52, "CCSD(T) on a cluster": 1.7, "HSE06-D3(BJ)": 1.56, "rev-vdW-DF2": 1.54, "RPBE": 2.23, "ωB97M-V": 1.54}, {"member": "Cl", "note": "F* + BCl₃ → Cl* + BFCl₂. B goes to a terminal F of the same Si atom. It's on the prepared surface, which can rebuild to a lower form. Its own record lists a doubt.", "r²SCAN+rVV10": 1.12, "CCSD(T) on a cluster": 1.3, "HSE06-D3(BJ)": 1.13, "rev-vdW-DF2": 1.16, "RPBE": 1.71, "ωB97M-V": 1.11}], "agreement": {"margin": 0.03, "all methods but CCSD(T) on a cluster and RPBE": {"on_each_member's_sign": {"agree": 3, "disagree": 0}, "on_each_pair's_order": {"agree": 3, "disagree": 0}}, "all methods": {"on_each_member's_sign": {"agree": 3, "disagree": 0}, "on_each_pair's_order": {"agree": 2, "disagree": 1}}, "HSE06-D3(BJ) against r²SCAN+rVV10": {"on_each_member's_sign": {"agree": 3, "disagree": 0}, "on_each_pair's_order": {"agree": 3, "disagree": 0}, "mean_difference": -0.00667, "mean_absolute_difference_as_percent_of_the_mean_size": 3.2, "mean_absolute_difference_in_changes_between_members_as_percent_of_their_mean_size": 24.4}, "rev-vdW-DF2 against r²SCAN+rVV10": {"on_each_member's_sign": {"agree": 3, "disagree": 0}, "on_each_pair's_order": {"agree": 3, "disagree": 0}, "mean_difference": 0.03, "mean_absolute_difference_as_percent_of_the_mean_size": 2.4, "mean_absolute_difference_in_changes_between_members_as_percent_of_their_mean_size": 4.4}, "ωB97M-V against r²SCAN+rVV10": {"on_each_member's_sign": {"agree": 3, "disagree": 0}, "on_each_pair's_order": {"agree": 3, "disagree": 0}, "mean_difference": -0.01, "mean_absolute_difference_as_percent_of_the_mean_size": 1.9, "mean_absolute_difference_in_changes_between_members_as_percent_of_their_mean_size": 13.3}, "CCSD(T) on a cluster against r²SCAN+rVV10": {"on_each_member's_sign": {"agree": 3, "disagree": 0}, "on_each_pair's_order": {"agree": 3, "disagree": 0}, "mean_difference": 0.17, "mean_absolute_difference_as_percent_of_the_mean_size": 13.7, "mean_absolute_difference_in_changes_between_members_as_percent_of_their_mean_size": 6.7}, "RPBE against r²SCAN+rVV10": {"on_each_member's_sign": {"agree": 3, "disagree": 0}, "on_each_pair's_order": {"agree": 2, "disagree": 1}, "mean_difference": 0.687, "mean_absolute_difference_as_percent_of_the_mean_size": 55.5, "mean_absolute_difference_in_changes_between_members_as_percent_of_their_mean_size": 37.8}}}, {"quantity": "the adsorption energy, in eV", "methods_and_checks": ["A model of a step in thermal atomic layer etching. Materials and reagents are varied systematically, so this pair needn't be a known or workable etch. A star marks what is bound to the surface. Each gas is the one written molecule, though some would condense or form dimers, as those of Al and Ga do strongly. Plane-wave PAW DFT on slabs in the DFT code, with no zero-point terms. A learned potential proposed the structures, r²SCAN+rVV10 converged them, and any other method is a single point on those. This sort missed our check against the temperatures at which chlorosilanes begin to exchange Cl for F on fluoride powders, which tests only an order. Over 14 cases, the path's highest point over the free reagent in r²SCAN+rVV10 put 16 of 22 like pairs (73%) in the measured order, where the mark was 75% and chance gives 50%. No other reagent or sort of surface was tested. Si(CH₃)₄, which doesn't react, lay above SiCl₄ on 5 of the 5 fluorides that have both values, where the mark was 5 of 6. No single step's measured barrier was found. RPBE has no dispersion term, so can put a state that dispersion binds, as it does a large adsorbed molecule, far too high. The methods' agreement is therefore also counted without it. A value “on a cluster” is a hybrid's on the slab, corrected to the named method on a cluster that is cut from it, and so isn't independent of that hybrid's. A search with twice the effort and another seed led DFT to a highest saddle or a product over 0.1 eV lower in 8 of 28 repeated cases (by up to 1.19 eV), and to another sort of outcome in 3. On bare oxides alone, it found a lower one in 4 of 7. "], "members": [{"member": "Br", "note": "F* + BBr₃ → Br* + BFBr₂. It's on the prepared surface, which can rebuild to a lower form. Its own record lists a doubt.", "r²SCAN+rVV10": -0.51, "CCSD(T) on a cluster": -0.54, "HSE06-D3(BJ)": -0.65, "rev-vdW-DF2": -0.42, "RPBE": 0.4, "ωB97M-V": -0.56}, {"member": "CH₃", "note": "F* + B(CH₃)₃ → CH₃* + BF(CH₃)₂. It's on the prepared surface, which can rebuild to a lower form. Its own record lists a doubt.", "r²SCAN+rVV10": -0.47, "CCSD(T) on a cluster": -0.49, "HSE06-D3(BJ)": -0.49, "rev-vdW-DF2": -0.39, "RPBE": 0.45, "ωB97M-V": -0.5}, {"member": "Cl", "note": "F* + BCl₃ → Cl* + BFCl₂. It's on the prepared surface, which can rebuild to a lower form. Its own record lists a doubt.", "r²SCAN+rVV10": -0.47, "CCSD(T) on a cluster": -0.47, "HSE06-D3(BJ)": -0.52, "rev-vdW-DF2": -0.38, "RPBE": 0.35, "ωB97M-V": -0.49}], "agreement": {"margin": 0.03, "all methods but CCSD(T) on a cluster and RPBE": {"on_each_member's_sign": {"agree": 3, "disagree": 0}, "on_each_pair's_order": {"agree": 1, "disagree": 0, "too_close_to_tell": 2}}, "all methods": {"on_each_member's_sign": {"agree": 0, "disagree": 3}, "on_each_pair's_order": {"agree": 0, "disagree": 1, "too_close_to_tell": 2}}, "HSE06-D3(BJ) against r²SCAN+rVV10": {"on_each_member's_sign": {"agree": 3, "disagree": 0}, "on_each_pair's_order": {"agree": 2, "disagree": 0, "too_close_to_tell": 1}, "mean_difference": -0.07, "mean_absolute_difference_as_percent_of_the_mean_size": 14.5, "mean_absolute_difference_in_changes_between_members_as_percent_of_their_mean_size": null}, "rev-vdW-DF2 against r²SCAN+rVV10": {"on_each_member's_sign": {"agree": 3, "disagree": 0}, "on_each_pair's_order": {"agree": 1, "disagree": 0, "too_close_to_tell": 2}, "mean_difference": 0.0867, "mean_absolute_difference_as_percent_of_the_mean_size": 17.9, "mean_absolute_difference_in_changes_between_members_as_percent_of_their_mean_size": null}, "ωB97M-V against r²SCAN+rVV10": {"on_each_member's_sign": {"agree": 3, "disagree": 0}, "on_each_pair's_order": {"agree": 2, "disagree": 0, "too_close_to_tell": 1}, "mean_difference": -0.0333, "mean_absolute_difference_as_percent_of_the_mean_size": 6.9, "mean_absolute_difference_in_changes_between_members_as_percent_of_their_mean_size": null}, "CCSD(T) on a cluster against r²SCAN+rVV10": {"on_each_member's_sign": {"agree": 3, "disagree": 0}, "on_each_pair's_order": {"agree": 2, "disagree": 0, "too_close_to_tell": 1}, "mean_difference": -0.0167, "mean_absolute_difference_as_percent_of_the_mean_size": 3.4, "mean_absolute_difference_in_changes_between_members_as_percent_of_their_mean_size": null}, "RPBE against r²SCAN+rVV10": {"on_each_member's_sign": {"agree": 0, "disagree": 3}, "on_each_pair's_order": {"agree": 1, "disagree": 1, "too_close_to_tell": 1}, "mean_difference": 0.883, "mean_absolute_difference_as_percent_of_the_mean_size": 182.8, "mean_absolute_difference_in_changes_between_members_as_percent_of_their_mean_size": null}}}, {"quantity": "the reaction energy, in eV", "methods_and_checks": ["A model of a step in thermal atomic layer etching. Materials and reagents are varied systematically, so this pair needn't be a known or workable etch. A star marks what is bound to the surface. Each gas is the one written molecule, though some would condense or form dimers, as those of Al and Ga do strongly. Plane-wave PAW DFT on slabs in the DFT code, with no zero-point terms. A learned potential proposed the structures, r²SCAN+rVV10 converged them, and any other method is a single point on those. This sort missed our check against the temperatures at which chlorosilanes begin to exchange Cl for F on fluoride powders, which tests only an order. Over 14 cases, the path's highest point over the free reagent in r²SCAN+rVV10 put 16 of 22 like pairs (73%) in the measured order, where the mark was 75% and chance gives 50%. No other reagent or sort of surface was tested. Si(CH₃)₄, which doesn't react, lay above SiCl₄ on 5 of the 5 fluorides that have both values, where the mark was 5 of 6. No single step's measured barrier was found. RPBE has no dispersion term, so can put a state that dispersion binds, as it does a large adsorbed molecule, far too high. The methods' agreement is therefore also counted without it. A value “on a cluster” is a hybrid's on the slab, corrected to the named method on a cluster that is cut from it, and so isn't independent of that hybrid's. A search with twice the effort and another seed led DFT to a highest saddle or a product over 0.1 eV lower in 8 of 28 repeated cases (by up to 1.19 eV), and to another sort of outcome in 3. On bare oxides alone, it found a lower one in 4 of 7. "], "members": [{"member": "Br", "note": "F* + BBr₃ → Br* + BFBr₂. It's on the prepared surface, which can rebuild to a lower form. Its own record lists a doubt.", "r²SCAN+rVV10": -0.03, "CCSD(T) on a cluster": 0.03, "HSE06-D3(BJ)": -0.09, "rev-vdW-DF2": -0.04, "RPBE": -0.02, "ωB97M-V": -0.09}, {"member": "CH₃", "note": "F* + B(CH₃)₃ → CH₃* + BF(CH₃)₂. It's on the prepared surface, which can rebuild to a lower form. Its own record lists a doubt.", "r²SCAN+rVV10": -0.17, "CCSD(T) on a cluster": -0.14, "HSE06-D3(BJ)": -0.23, "rev-vdW-DF2": -0.24, "RPBE": -0.23, "ωB97M-V": -0.21}, {"member": "Cl", "note": "F* + BCl₃ → Cl* + BFCl₂. It's on the prepared surface, which can rebuild to a lower form. Its own record lists a doubt.", "r²SCAN+rVV10": -0.03, "CCSD(T) on a cluster": 0.01, "HSE06-D3(BJ)": -0.07, "rev-vdW-DF2": -0.03, "RPBE": -0.02, "ωB97M-V": -0.07}], "agreement": {"margin": 0.03, "all methods but CCSD(T) on a cluster and RPBE": {"on_each_member's_sign": {"agree": 1, "disagree": 0, "too_close_to_tell": 2}, "on_each_pair's_order": {"agree": 2, "disagree": 0, "too_close_to_tell": 1}}, "all methods": {"on_each_member's_sign": {"agree": 1, "disagree": 0, "too_close_to_tell": 2}, "on_each_pair's_order": {"agree": 2, "disagree": 0, "too_close_to_tell": 1}}, "HSE06-D3(BJ) against r²SCAN+rVV10": {"on_each_member's_sign": {"agree": 1, "disagree": 0, "too_close_to_tell": 2}, "on_each_pair's_order": {"agree": 2, "disagree": 0, "too_close_to_tell": 1}, "mean_difference": -0.0533, "mean_absolute_difference_as_percent_of_the_mean_size": 69.6, "mean_absolute_difference_in_changes_between_members_as_percent_of_their_mean_size": 14.3}, "rev-vdW-DF2 against r²SCAN+rVV10": {"on_each_member's_sign": {"agree": 1, "disagree": 0, "too_close_to_tell": 2}, "on_each_pair's_order": {"agree": 2, "disagree": 0, "too_close_to_tell": 1}, "mean_difference": -0.0267, "mean_absolute_difference_as_percent_of_the_mean_size": 34.8, "mean_absolute_difference_in_changes_between_members_as_percent_of_their_mean_size": 50.0}, "ωB97M-V against r²SCAN+rVV10": {"on_each_member's_sign": {"agree": 1, "disagree": 0, "too_close_to_tell": 2}, "on_each_pair's_order": {"agree": 2, "disagree": 0, "too_close_to_tell": 1}, "mean_difference": -0.0467, "mean_absolute_difference_as_percent_of_the_mean_size": 60.9, "mean_absolute_difference_in_changes_between_members_as_percent_of_their_mean_size": 14.3}, "CCSD(T) on a cluster against r²SCAN+rVV10": {"on_each_member's_sign": {"agree": 1, "disagree": 0, "too_close_to_tell": 2}, "on_each_pair's_order": {"agree": 2, "disagree": 0, "too_close_to_tell": 1}, "mean_difference": 0.0433, "mean_absolute_difference_as_percent_of_the_mean_size": 56.5, "mean_absolute_difference_in_changes_between_members_as_percent_of_their_mean_size": 21.4}, "RPBE against r²SCAN+rVV10": {"on_each_member's_sign": {"agree": 1, "disagree": 0, "too_close_to_tell": 2}, "on_each_pair's_order": {"agree": 2, "disagree": 0, "too_close_to_tell": 1}, "mean_difference": -0.0133, "mean_absolute_difference_as_percent_of_the_mean_size": 34.8, "mean_absolute_difference_in_changes_between_members_as_percent_of_their_mean_size": 50.0}}}]}